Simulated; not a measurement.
{"formula": "Li6O(PO4)Cl", "space_group": "F-43m", "property": "Seebeck coefficient against doping and temperature", "of": {"carriers": "holes"}, "method": {"name": "Boltzmann equation at a constant relaxation time, on r²SCAN's bands with spin–orbit coupling", "program": "The DFT code and BoltzTraP2 26.3.1", "known_error": "In our only tests with gaps over 1 eV in r²SCAN, on three oxides and TiCoSb, whose gaps reach 2.2 eV, it fell short of all 14 measured coefficients, typically by a third."}, "notes": ["BoltzTraP2 interpolated the bands from 32 k-points that symmetry leaves distinct, and misses further points near the edges by about 1 meV.", "Each mass is that of one parabolic band with as many holes and the same conductivity or Seebeck coefficient.", "While one sign of carrier conducts, the coefficient depends on how the relaxation time changes with energy, and not on its length. The second set of values has scattering in proportion to the density of states, which in doped crystals missed measurements by more, nearly always falling short, and sometimes had the wrong sign.", "Doping only moves the Fermi level in the static crystal's bands, which is crude at 10²¹ per cm³. Phonon drag and polarons are left out, and whether the crystal can be so doped or so heated isn't calculated.", "The remaining notes are on the crystal's structure and ground state.", "The gap in r²SCAN is typically 20 to 30% too narrow, by our tests."], "caution": "Some of these results are doubtful; see the notes after them.", "structure": {"cell": {"a": 8.207}, "sites": [["Li", "24f", 0.2334, 0, 0], ["P", "4c", 0.25, 0.25, 0.25], ["O", "4a", 0, 0, 0], ["O", "16e", 0.3586, 0.3586, 0.3586], ["Cl", "4d", 0.75, 0.75, 0.75]], "relaxed_in": "r²SCAN", "starting_structure": "a calculated one from the Materials Project"}, "values": {"net_doping_per_cm3": [1e+18, 1e+19, 1e+20, 1e+21], "seebeck_coefficient_microvolt_per_K": {"300 K": [872, 674, 476, 280], "600 K": [960, 762, 564, 366], "900 K": [981, 783, 584, 386]}, "seebeck_coefficient_with_scattering_by_density_of_states_microvolt_per_K": {"300 K": [968, 770, 573, 387], "600 K": [997, 798, 600, 400], "900 K": [980, 782, 583, 383]}, "conductivity_over_relaxation_time_1e18_per_ohm_m_s": {"300 K": [0.00042, 0.0042, 0.041, 0.39], "600 K": [0.00028, 0.0028, 0.028, 0.28], "900 K": [0.00027, 0.0027, 0.027, 0.27]}, "fermi_level_below_the_valence_band_top_eV": {"300 K": [-0.22, -0.16, -0.1, -0.04], "600 K": [-0.48, -0.36, -0.24, -0.12], "900 K": [-0.75, -0.57, -0.39, -0.21]}, "conductivity_mass_in_electron_masses": {"300 K": [68, 68, 68, 73], "600 K": [100, 100, 100, 100], "900 K": [100, 100, 100, 100]}, "seebeck_mass_in_electron_masses": {"300 K": [19, 19, 19, 19], "600 K": [19, 19, 19, 19], "900 K": [15, 15, 15, 14]}, "highest_power_factor_over_relaxation_time_1e10_W_per_m_K2_s": {"300 K": 3.0, "600 K": 3.7, "900 K": 4.1}, "doping_at_that_power_factor_per_cm3": {"300 K": 1e+21, "600 K": 1e+21, "900 K": 1e+21}, "seebeck_coefficient_at_that_power_factor_microvolt_per_K": {"300 K": 280, "600 K": 366, "900 K": 386}, "gap_of_these_bands_eV": 6.3}, "ground_state": {"method": "r²SCAN", "program": "dft", "energy_above_hull_meV_per_atom": 5, "magnetic_order": "none"}, "notes_on_the_results": {"notes": ["The holes are so heavy that they may hop rather than move in bands, which the calculation assumes.", "The bands have a gap of 6.30 eV, against a gap of 6.31 eV without spin–orbit coupling.", "Within 0.3 eV of their top, the valence bands have maxima at Γ (one valley, shared by 2 bands), at Γ (one valley, 0.04 eV lower), at L (one valley, in one spin–orbit branch, 0.17 eV lower) and at L (4 valleys, in one spin–orbit branch, 0.17 eV lower). Valleys with a barrier of under 15 meV between them count as one. Where the coupling parts the spins, a valley that is named for a point may lie beside it.", "The highest power factor is sought among the dopings of 10¹⁷ to 10²¹ per cm³ that give the coefficient the carriers' own sign, and leave the Fermi level within 0.5 eV of the gap. At 300, 600 and 900 K it is still rising at one of those limits."]}, "run_times": {"this_property": ["r²SCAN+SOC single point with band energies, 2 runs (13 atoms, 4×4×4 k-mesh): 6 s (bands at 20 k-points) and 13 s (bands at 34 k-points) on 16 vCPUs (AMD EPYC).", "r²SCAN+SOC single point with band energies (13 atoms, 4×4×4 k-mesh, bands at 2 k-points): 8 s on 4 vCPUs (AMD EPYC).", "BoltzTraP2, band interpolation and Boltzmann transport (13 atoms, 16 bands, 32 irreducible k-points): 8 s on 4 vCPUs (AMD EPYC).", "BoltzTraP2, band interpolation and search for valleys (13 atoms, 16 bands, 32 irreducible k-points): 4 s on 4 vCPUs (AMD EPYC).", "Together these used 6.4 vCPU-minutes."]}}